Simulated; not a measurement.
{"formula": "AgCuI2", "space_group": "Pmn2_1", "property": "refractive index and optical absorption", "method": {"name": "r²SCAN+rVV10 by independent particles, moved to HSE06's gap, without excitons, local fields, phonons or spin–orbit coupling", "program": "dft", "known_error": "In our tests on 54 crystals with direct gaps over 1.2 eV, it missed the refractive index measured below the gap by 3% on average, while Abbe numbers were about a quarter too high, and absorption near the edge was often only half the measured."}, "notes": ["The onsets share the error of HSE06's gap. In our tests on 80 compounds of Cu or Ag, HSE06 missed the measured gap by 0.35 eV on average, and was usually too narrow.", "The remaining notes are on the crystal's structure and ground state.", "r²SCAN binds monovalent Cu in halides too weakly against divalent Cu and the metal, by 0.3 to 0.5 eV for each Cu atom in our tests against measurement. So it makes the real CuCl, CuBr and CuI unstable, and halides with less Cu too stable.", "r²SCAN+rVV10 puts Cu's and Ag's filled d levels too high, so such a compound's gap is typically 1 to 2 eV too narrow, and can close.", "With spin–orbit coupling a gap in r²SCAN+rVV10 is usually too narrow, so it needn't be nearer the real one than the gap without."], "caution": "Some of these results are doubtful; see the notes after them.", "values": {"refractive_index_at_long_wavelengths": 2.23, "electronic_permittivity": 4.98, "refractive_index_at_589_nm": 2.36, "refractive_index_at_589_nm_by_polarisation": {"along a": 2.33, "along b": 2.39, "along c": 2.36}, "birefringence_at_long_wavelengths": 0.04, "birefringence_at_589_nm": 0.054, "abbe_number": null, "onset_of_direct_absorption_at_1_per_μm_eV": 2.48, "onset_above_band_gap_eV": 0.04, "onset_of_direct_absorption_at_10_per_μm_eV": 3.94, "direct_absorption_at_589_nm_per_μm": 0, "efficiency_of_an_ideal_solar_cell_0.5_μm_thick_by_direct_absorption_percent": 12.6}, "structure": {"cell": {"a": 4.337, "b": 8.924, "c": 6.263}, "sites": [["Ag", "2a", 0, 0.1398, 0], ["Cu", "2a", 0, 0.6148, 0.0111], ["I", "2a", 0, 0.3943, 0.7404], ["I", "2a", 0, 0.861, 0.7908]], "relaxed_in": "r²SCAN+rVV10", "starting_structure": "a calculated one from the Alexandria database"}, "ground_state": {"method": "r²SCAN+rVV10", "program": "dft", "energy_above_hull_meV_per_atom": 30, "magnetic_order": "none"}, "notes_on_the_results": {"notes": ["Every transition is moved up by 1.00 eV, which makes the least direct gap 2.44 eV, as in HSE06. That is also its band gap.", "The transition across r²SCAN+rVV10's least direct gap, at Γ, is allowed: its Kane energy 2|p|²/m is 2.73 eV, as a mean over polarisations (3.8 along a, 0.00 along b and 4.4 along c). That is summed over the 2 transitions within about 0.03 eV of the lowest. Another strong transition lies only 0.03 eV higher, and isn't counted.", "The polarisations' onsets lie close together: their spread, from where one reaches 1 per μm to where all do, is 0.02 eV.", "Up to 9 eV, the mean ε₂, smoothed by 0.1 eV, has a peak of 7.8 at 7.4 eV.", "The mean index rises by 0.1659 from 656 to 486 nm, for an Abbe number of 8.2, which doesn't count, since the crystal absorbs at or near those wavelengths.", "Sunlight (AM1.5G) offers 7.0 mA/cm² above the band gap of 2.44 eV, of which a film 500 nm thick on a mirror, with no reflection at its front, absorbs 6.4. With only the radiative loss of a perfect absorber with that gap, a film's efficiency would be 12.6%.", "Spin–orbit coupling, which is left out, narrows the least direct gap by 0.24 eV, and may move the onsets by as much."]}, "run_times": {"this_property": ["HSE06 single point with band energies (8 atoms, 90 k-points, bands at 2 k-points): 1.8 min on 16 vCPUs (Intel Xeon).", "r²SCAN+rVV10 single point with independent-particle optics (8 atoms, 80 k-points, 40-point k-mesh for the optics, 115 bands, k·p interpolation between the k-points): 29 s on 4 vCPUs (AMD EPYC).", "r²SCAN+rVV10 single point with independent-particle optics (8 atoms, 80 k-points, 1 k-point for the optics, 14 empty bands): 21 s on 4 vCPUs (AMD EPYC).", "Together these used 32 vCPU-minutes."]}}